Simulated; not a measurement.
{"formula": "Ta2NbP", "space_group": "Cmcm", "property": "plasma frequency and Fermi velocity", "method": {"name": "r²SCAN", "program": "The DFT code and BoltzTraP2 26.3.1", "known_error": "In our tests on 28 metals, its plasma frequencies missed the measured ones by 13% in the median and were mostly too high, most of all in the magnets Fe and FeSn, at 1.7 and 2.6 times the measured."}, "notes": ["BoltzTraP2 interpolated the bands from 714 irreducible k-points. The sums over the Fermi surface are at 300 K, without spin–orbit coupling. The plasma frequency is Drude's, unscreened. All electrons are taken to have one mean free path λ, which isn't calculated. Correlations that make electrons heavier are left out."], "structure": {"cell": {"a": 3.429, "b": 9.646, "c": 7.94}, "sites": [["Ta", "8f", 0, 0.1431, 0.0544], ["Nb", "4c", 0, 0.4549, 0.25], ["P", "4c", 0, 0.7449, 0.25]], "relaxed_in": "r²SCAN", "starting_structure": "a calculated one from the Alexandria database"}, "values": {"plasma_frequency_eV": 3.92, "rms_fermi_velocity_1e5_m_per_s": 4.87, "resistivity_times_mean_free_path_1e-16_ohm_m2": 16.6, "lowest_plasma_frequency_eV": 3.83, "highest_plasma_frequency_eV": 4.02, "resistivity_times_mean_free_path_along_best_axis_1e-16_ohm_m2": 16.3, "resistivity_times_mean_free_path_along_worst_axis_1e-16_ohm_m2": 16.8}, "ground_state": {"method": "r²SCAN", "program": "dft", "energy_above_hull_meV_per_atom": 13, "magnetic_order": "none"}, "notes_on_the_results": {"notes": ["The plasma frequency is 4.02 eV along c, 3.90 along b and 3.83 along a, with a root mean square of 3.92. On their own k-mesh, these sums have 0.41 states per eV and atom at the Fermi level.", "The resistivity times λ is 16.3 × 10⁻¹⁶ Ω m² along b, 16.8 along c and 16.8 along a, with a harmonic mean of 16.6."]}, "run_times": {"this_property": ["r²SCAN single point with band energies (8 atoms, 400 k-points, bands at 120 k-points): 20 s on 4 vCPUs (AMD EPYC).", "r²SCAN single point with band energies, 4 runs (8 atoms, 400 k-points): from 8 s (bands at 276 k-points) to 12 s (bands at 714 k-points) on 16 vCPUs (AMD EPYC), summing to 38 s.", "BoltzTraP2, band interpolation and Boltzmann transport, 3 runs (8 atoms, 5 bands): from 4 s (120 irreducible k-points) to 7 s (714 irreducible k-points) on 4 vCPUs (AMD EPYC), summing to 16 s.", "Together these used 13 vCPU-minutes."]}}